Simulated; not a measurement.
{"formula": "Pd8Zn2In", "space_group": "C2/m", "property": "Bader charges", "method": {"name": "r²SCAN, with Bader's analysis of the density", "program": "our DFT code", "known_error": "In our tests on over 100 crystals, our DFT code's and VASP's mean charges of an element differed by 0.01 e in the median, and by about 0.3 e at most, in perchlorates, where our DFT code's match a calculation with all the electrons."}, "notes": ["Sites are numbered by element in the order of the structure's list, and are given only where an element's atoms differ by 0.05 e or more.", "A Bader charge is not an oxidation state: in a salt it's usually smaller, and in an alloy it also counts how the atoms share the space.", "Our own script averages the atoms' charges, and gives any maximum of the density on a bond between two like atoms of a non-metal or metalloid to those atoms.", "Electrons between the atoms, as in an electride, count as an atom's unless the density has a maximum there."], "structure": {"cell": {"a": 13.852, "b": 4.031, "c": 6.181, "beta": 106.83}, "sites": [["Pd", "4i", 0.1009, 0, 0.4673], ["Pd", "4i", 0.1814, 0, 0.9223], ["Pd", "4i", 0.3523, 0, 0.7932], ["Pd", "4i", 0.4559, 0, 0.273], ["Zn", "4i", 0.2772, 0, 0.3505], ["In", "2a", 0, 0, 0]], "relaxed_in": "r²SCAN", "starting_structure": "a calculated one from the Alexandria database"}, "values": {"mean_charges_e": {"Pd": -0.24, "Zn": 0.54, "In": 0.84}, "charges_of_unlike_sites_e": {"Pd1": -0.23, "Pd2": -0.23, "Pd3": -0.27, "Pd4": -0.22}, "mean_basin_volumes_Å3": {"Pd": 16.0, "Zn": 11.2, "In": 14.5}}, "ground_state": {"method": "r²SCAN", "program": "our DFT code", "energy_above_hull_meV_per_atom": 25, "magnetic_order": "none"}, "run_times": {"this_property": ["Our DFT code, r²SCAN single point with Bader charges (11 atoms, 576 k-points): 20 s on 16 vCPUs (AMD EPYC)."]}}